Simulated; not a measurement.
{"material": "amorphous Al₇₃Ti₂₇ oxide", "family": "amorphous high-κ oxides", "design": {"base": "Al", "second": "Ti", "second_percent": 27, "third": null, "third_percent": 0, "fourth": null, "fourth_percent": 0, "nitrogen": 0}, "nominal_atomic_percent": {"Al": 27.7, "O": 62.05, "Ti": 10.25}, "method": "One cell of this glass, which learned potentials quenched from the melt and DFT then relaxed. One cell's values scatter about the glass's. Springs kept the hot anions from pairing. So fast a quench leaves more disorder than a real glass has, and the composition may really crystallise or unmix. VASP then calculated the cells in r²SCAN+rVV10 at one k-point, without spin. A cell counts as relaxed if no force is over 0.15 eV/Å. A learned potential proposes how the ions follow a strain or a field, and directions in which it slides are pinned. That can leave one cell's modulus a fifth too high. The moduli are Voigt's averages, an upper bound. Neighbours are counted within 1.32 times the cation's usual distance to its three nearest anions, and their means are over the cations. The mean bond length averages each kind of bond's median. The formation energy is from the elements' crystals and molecules, whose runs had their own cutoff and k-meshes, with no correction. The electrons' responses are plain r²SCAN's. The spectrum is of independent electrons on a finer mesh, with the empty bands raised by HSE06's shift. Tauc's line is fitted where α is 30,000 to 200,000 per cm, and no gap is given where it ends well below the cells' lowest transitions. The index is at 633 nm, from ε∞ in a finite field, with that spectrum's dispersion.", "check_against_measurements": {"summary": "Against measurements on dense films and bulk glasses of oxides and oxynitrides, this method's mean error, and its root-mean-square error in a change, were: density 1% low and 5% (45 cases); Young's modulus 18% low and 21% (29 cases); index 1% high and 3% (34 cases); dielectric constant κ 3% low and 37% (76 cases); Tauc gap 13% low and 23% (31 cases, and 1 with no value). Over amorphous materials of all sorts, they were 1% high and 2% for 50 bond lengths, and 1% high and 13% for 53 coordination numbers. No formation energy or thermal conductivity was compared.", "properties": {"density": {"bar": "met", "least_change_taken_as_resolved": "12%"}, "Young's modulus": {"bar": "missed, with an error in a change of 21% (23% among films), against a bar of 11% and 64% for predicting no change", "least_change_taken_as_resolved": "26%"}, "refractive index": {"bar": "missed, with an error in a change of 4.1% among films, against a bar of 3.5% and 19% for predicting no change", "least_change_taken_as_resolved": "7%"}, "dielectric constant κ": {"bar": "missed, with an error in a change of 37% (45% among films), against a bar of 15% and 90% for predicting no change", "least_change_taken_as_resolved": "57%"}, "Tauc gap": {"bar": "missed, with an error in a change of 23%, against a bar of 9% and 39% for predicting no change", "least_change_taken_as_resolved": "26%"}, "mean bond length": {"bar": "missed, with an error in a change of 2.7% among films, against a bar of 2% and 22% for predicting no change", "least_change_taken_as_resolved": "4%"}, "mean coordination number": {"bar": "missed, with an error in a change of 13% (15% among films), against a bar of 10% and 69% for predicting no change", "least_change_taken_as_resolved": "17%"}}}, "atoms_in_the_cell": {"Al": 28, "O": 62, "Ti": 10}, "density_g_per_cm3": 3.335, "youngs_modulus_gpa": 152.39, "mean_coordination": 4.868, "mean_bond_length_angstrom": 1.848, "formation_energy_ev_per_atom": -3.249, "static_dielectric_constant": 10.801, "refractive_index": 1.852, "tauc_gap_ev": 4.501, "bulk_modulus_gpa": 124.456, "shear_modulus_gpa": 58.796, "electronic_dielectric_constant": 3.328, "hse06_gap_between_levels_at_gamma_ev": 4.596, "failures": [], "structure_from_the_learned_potential": {"cubic_cell_side_angstrom": 10.36, "positions_angstrom": {"Al": [[3.818, 6.635, 8.301], [1.588, 9.866, 1.274], [4.274, 4.274, 6.606], [1.086, 1.083, 5.859], [5.451, 9.384, 7.377], [9.318, 3.711, 9.997], [9.764, 8.913, 10.322], [6.266, 9.704, 4.52], [6.618, 5.525, 9.348], [0.52, 1.219, 8.889], [5.437, 7.899, 10.274], [1.251, 6.692, 0.611], [2.088, 6.225, 5.845], [4.687, 9.078, 2.358], [4.74, 7.135, 5.611], [10.005, 6.538, 4.842], [3.921, 5.666, 1.047], [7.346, 9.351, 1.471], [6.799, 2.191, 6.423], [5.762, 6.605, 3.008], [0.347, 4.27, 2.346], [1.74, 1.441, 2.928], [4.314, 1.148, 4.949], [3.086, 2.386, 0.286], [5.163, 3.305, 2.624], [2.567, 7.468, 3.158], [3.366, 1.358, 7.648], [2.566, 3.234, 4.705]], "O": [[2.374, 1.14, 4.6], [10.321, 10.196, 5.414], [4.159, 2.689, 3.915], [5.667, 9.514, 0.793], [8.202, 9.875, 10.203], [9.231, 7.687, 6.505], [4.753, 2.59, 1.054], [7.994, 4.814, 10.29], [0.581, 10.357, 10.166], [6.416, 8.562, 3.028], [4.737, 10.267, 3.702], [2.409, 6.257, 1.879], [8.13, 0.253, 2.489], [4.014, 1.687, 9.23], [2.486, 1.117, 1.371], [5.701, 8.579, 5.84], [7.019, 7.098, 10.181], [0.887, 2.877, 5.646], [6.098, 1.069, 5.322], [6.865, 2.925, 2.806], [2.897, 4.231, 0.376], [6.132, 6.197, 4.761], [2.173, 6.425, 9.48], [1.659, 0.925, 7.506], [0.839, 8.305, 0.906], [3.086, 4.85, 5.297], [4.141, 7.329, 3.936], [1.66, 3.208, 3.028], [3.613, 2.584, 6.376], [8.61, 5.319, 5.459], [4.779, 7.335, 1.516], [4.927, 5.019, 2.37], [9.724, 3.15, 1.301], [3.123, 4.756, 7.897], [6.562, 1.654, 8.133], [10.299, 5.637, 1.183], [5.962, 3.731, 6.157], [7.99, 9.786, 4.986], [0.515, 5.879, 6.515], [10.276, 4.985, 3.873], [7.687, 5.799, 7.861], [9.338, 2.396, 3.699], [8.438, 2.74, 6.247], [4.216, 0.139, 6.775], [5.821, 3.964, 9.044], [7.378, 1.908, 0.247], [10.357, 4.748, 8.9], [9.752, 7.481, 9.192], [0.571, 0.119, 2.703], [1.602, 2.602, 9.483], [8.747, 8.207, 1.372], [9.585, 0.116, 7.956], [9.525, 7.971, 3.841], [1.444, 7.095, 4.458], [5.151, 5.924, 7.022], [4.78, 6.101, 9.781], [4.775, 8.313, 8.645], [2.87, 9.003, 2.25], [7.399, 6.055, 2.426], [7.237, 9.686, 7.664], [3.195, 7.273, 6.687], [9.377, 2.216, 9.057]], "Ti": [[8.246, 2.113, 2.165], [9.543, 6.319, 7.871], [5.768, 2.409, 9.794], [8.057, 0.794, 8.941], [9.483, 9.689, 3.739], [9.572, 3.524, 5.077], [8.379, 6.395, 1.081], [6.939, 5.322, 6.125], [1.876, 4.489, 9.145], [8.799, 9.426, 6.61]]}}, "structure_relaxed_by_dft": {"cubic_cell_side_angstrom": 10.349, "positions_angstrom": {"Al": [[3.796, 6.628, 8.301], [1.587, 9.857, 1.266], [4.272, 4.264, 6.61], [1.084, 1.078, 5.85], [5.445, 9.372, 7.371], [9.301, 3.71, 9.991], [9.757, 8.9, 10.31], [6.261, 9.687, 4.518], [6.603, 5.52, 9.331], [0.517, 1.22, 8.874], [5.429, 7.894, 10.26], [1.254, 6.683, 0.621], [2.083, 6.216, 5.833], [4.683, 9.075, 2.348], [4.737, 7.117, 5.609], [9.988, 6.54, 4.837], [3.919, 5.663, 1.046], [7.342, 9.339, 1.475], [6.801, 2.182, 6.418], [5.753, 6.604, 3.005], [0.344, 4.258, 2.344], [1.747, 1.438, 2.923], [4.312, 1.141, 4.947], [3.084, 2.39, 0.286], [5.161, 3.305, 2.626], [2.566, 7.474, 3.162], [3.365, 1.354, 7.642], [2.57, 3.23, 4.7]], "O": [[2.374, 1.132, 4.595], [10.309, 10.184, 5.405], [4.161, 2.685, 3.915], [5.668, 9.507, 0.79], [8.205, 9.872, 10.2], [9.234, 7.668, 6.471], [4.752, 2.591, 1.058], [7.965, 4.797, 10.282], [0.586, 10.339, 10.142], [6.414, 8.549, 3.026], [4.734, 10.25, 3.7], [2.414, 6.258, 1.883], [8.119, 0.253, 2.492], [4.012, 1.682, 9.224], [2.485, 1.118, 1.365], [5.699, 8.562, 5.838], [7.011, 7.091, 10.16], [0.894, 2.872, 5.635], [6.1, 1.06, 5.32], [6.861, 2.938, 2.819], [2.893, 4.232, 0.375], [6.116, 6.175, 4.754], [2.168, 6.426, 9.469], [1.657, 0.932, 7.499], [0.831, 8.292, 0.914], [3.091, 4.847, 5.292], [4.14, 7.33, 3.934], [1.662, 3.206, 3.026], [3.61, 2.579, 6.372], [8.598, 5.317, 5.448], [4.78, 7.332, 1.513], [4.925, 5.016, 2.366], [9.707, 3.147, 1.301], [3.122, 4.756, 7.895], [6.553, 1.654, 8.126], [10.291, 5.62, 1.17], [5.955, 3.719, 6.161], [7.984, 9.767, 4.985], [0.516, 5.85, 6.502], [10.259, 4.984, 3.864], [7.682, 5.792, 7.85], [9.33, 2.394, 3.696], [8.441, 2.729, 6.246], [4.211, 0.137, 6.762], [5.801, 3.962, 9.022], [7.364, 1.91, 0.264], [10.332, 4.744, 8.892], [9.728, 7.487, 9.161], [0.568, 0.127, 2.694], [1.601, 2.608, 9.478], [8.734, 8.188, 1.362], [9.57, 0.142, 7.93], [9.513, 7.963, 3.824], [1.44, 7.094, 4.454], [5.152, 5.919, 7.024], [4.771, 6.096, 9.775], [4.755, 8.31, 8.641], [2.869, 8.997, 2.244], [7.391, 6.05, 2.418], [7.228, 9.666, 7.663], [3.19, 7.259, 6.677], [9.367, 2.214, 9.06]], "Ti": [[8.232, 2.111, 2.163], [9.528, 6.312, 7.846], [5.761, 2.41, 9.787], [8.046, 0.794, 8.939], [9.476, 9.683, 3.733], [9.567, 3.529, 5.071], [8.364, 6.383, 1.067], [6.93, 5.305, 6.117], [1.861, 4.485, 9.136], [8.791, 9.415, 6.604]]}}, "run_times": ["melt and quench on the learned potential PET-MAD-S 1.6 (with VASP's single points, to correct its pressure), 6 runs (100 to 103 atoms): 5,813 to 6,898 s each on 4 vCPUs (AMD EPYC).", "r²SCAN+rVV10 relaxation in VASP, 6 runs (100 to 103 atoms): 342 to 729 s each on 16 vCPUs (AMD EPYC, Intel Xeon).", "r²SCAN response to a field in VASP, 4 runs (100 to 103 atoms): 576 to 1,327 s each on 16 vCPUs (AMD EPYC, Intel Xeon).", "r²SCAN+rVV10 force constants in VASP, 4 runs (100 to 103 atoms): 437 to 618 s each on 16 vCPUs (AMD EPYC, Intel Xeon).", "r²SCAN+rVV10 elastic constants in VASP, 6 runs (100 to 103 atoms): 636 to 1,525 s each on 16 vCPUs (AMD EPYC, Intel Xeon).", "HSE06 levels in VASP, 4 runs (100 to 103 atoms): 108 to 189 s each on 16 vCPUs (AMD EPYC, Intel Xeon).", "r²SCAN optical spectrum in VASP, 4 runs (100 to 103 atoms): 337 to 804 s each on 16 vCPUs (AMD EPYC)."]}